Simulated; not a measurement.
{"material": "Au₃In on Cd₂SeTe(110)", "family": "metallic compounds on III–V and II–VI semiconductors", "design": {"semiconductor": "Cd2SeTe", "face": "(110)", "contact": "Au3In"}, "name": "Au₃In on Cd₂SeTe(110)", "semiconductor": "Cd2SeTe", "semiconductor_face": "(110)", "contact": "Au3In", "contact_structure": "relaxed from COD 1510500", "contact_space_group": "Pmmn", "spin": "none, so any magnetic order is left out", "terminating_element": null, "segregated_element": null, "method": "Periodic cells of alternating semiconductor and contact, each with two interfaces and its own orientation of the contact, which takes the strain. The learned potential PET-MAD chose each cell's endings and arrangement. Our DFT code then relaxed all but the semiconductor's middle in r²SCAN (PAW, 480 eV). A barrier joins r²SCAN's Fermi level to the bulk's HSE06 band edges through the electrostatic potential in that middle, with spin–orbit coupling in the valence edge. It and the interface energy are means of the cell's two interfaces. The interface energy is against the bulk semiconductor and the strained contact, whose strain energy is the learned potential's, at the chemical potentials given, which are in the middle of any range that is left free, and against the pure element for any added atoms. That with no reservoir has each cell at the potentials that favour it least, of those that the two crystals allow with the difference between the two mixed elements held as given. A relaxation has settled once its forces are under 0.12 eV/Å and the next step promises under 0.03 eV, or once they are under 0.35 eV/Å and two steps have gained under 0.03 eV.", "check_against_measurements": {"summary": "This method failed its comparison with measurements on such contacts. Against 47 published barriers of cleanly laid contacts on III–V crystals, nearly all pure metals and two on an antimony-covered face, it was 0.30 eV off (root mean square), and 0.19 eV too low on average. The difference between two contacts on one crystal was 0.22 eV off, which is worse than the 0.17 eV of predicting none, though the difference between two semiconductors under one metal did beat that. These compounds, the ordered alloys and interface energies are unchecked. So these values are this method's, and aren't known to be a real contact's.", "properties": {}}, "notes": ["every interface is clean and at 0 K; the search lets the outer 3 to 4 Å of each crystal mix, which for a reactive metal can take up most or all of the contact, as that may be only 11 Å thick", "the search is short and can miss the lowest arrangement, and the barriers have no image lowering or band bending", "the k-mesh is shifted to leave out the zone's centre, so states at a band's very edge aren't sampled; a negative barrier means that the Fermi level lies in the band, and its size is rough", "VASP supplied the band edges' small steps from the k-mesh to the true extrema, and the spin–orbit shift", "the two mixed elements' chemical potentials differ as the energies of formation of CdSe and CdTe do, or as nearly as the contact allows", "Cd₂SeTe is an ordered crystal, which stands for the alloy with equal parts", "a parent compound's calculated gap is 0.2 to 0.4 eV too narrow, so this crystal's is probably narrower than the real alloy's", "the comparison with measurements above has no II–VI crystal; in a separate one, electron barriers on ZnS, ZnTe and CdTe were nearly 0.4 eV too low"], "caution": "Some of these results are doubtful; see the notes after them.", "electron_barrier_eV": 0.15, "hole_barrier_eV": 0.94, "hse06_band_gap_eV": 1.1, "interface_energy_J_per_m2": 0.43, "interface_energy_with_no_reservoir_J_per_m2": 0.56, "values_are": "means over the cells", "cells_without_a_result": 0, "barrier_standard_error_eV": 0.07, "barrier_standard_error_is": "from the 0.14 eV by which such a contact's cells usually scatter", "chemical_potentials_against_the_elements_eV": {"Cd": -0.55, "Se": -0.95, "Te": -0.55, "Au": -0.1, "In": -0.29}, "cells": [{"contact_face": "(001)", "contact_strains_percent": [4.9, -4.8], "area_angstrom2": 56.9, "formula": "Au33Cd22In13Se12Te10", "electron_barrier_eV": 0.33, "hole_barrier_eV": 0.77, "interface_energy_J_per_m2": 0.32, "k_mesh": [4, 4, 1], "largest_force_eV_per_angstrom": 0.079, "relaxation_settled": true, "thickest_mixed_layer_angstrom": 0.0, "contact_atoms": 46, "contact_atoms_over_3.6_angstrom_from_the_semiconductors": 30, "structure_from_the_learned_potential": {"lattice_angstrom": [[4.501, 6.324, 0.0], [-4.501, 6.324, 0.0], [2.22, 3.17, 40.495]], "species": ["Au", "Au", "Au", "Au", "Au", "Au", "In", "Au", "Au", "Au", "In", "In", "Cd", "Cd", "Se", "Se", "Te", "Te", "Cd", "Cd", "Se", "Cd", "Se", "Cd", "Cd", "Te", "Cd", "Te", "Se", "Cd", "Se", "Cd", "Cd", "Te", "Cd", "Te", "Se", "Cd", "Se", "Cd", "Cd", "Te", "Cd", "Te", "Se", "Cd", "Se", "Cd", "Cd", "Cd", "Te", "Te", "Se", "Se", "Cd", "Cd", "In", "In", "Au", "Au", "Au", "Au", "Au", "Au", "Au", "Au", "In", "In", "Au", "Au", "Au", "Au", "In", "In", "Au", "Au", "Au", "Au", "Au", "Au", "Au", "Au", "In", "In", "Au", "Au", "Au", "Au", "In", "In"], "cartesian_positions_angstrom": [[-0.029, 1.258, -16.358], [0.002, 7.701, -16.316], [0.001, 4.792, -16.007], [-0.024, 10.903, -16.017], [-2.246, 4.541, -14.25], [2.222, 4.53, -14.236], [-0.019, 2.762, -14.025], [-0.007, 8.99, -13.778], [-2.35, 7.455, -13.601], [2.327, 7.44, -13.603], [-0.016, 6.087, -13.171], [-0.01, 12.15, -13.181], [2.174, 9.464, -11.584], [-2.195, 9.464, -11.573], [-0.009, 4.572, -10.962], [-0.007, 10.928, -10.83], [-2.234, 7.905, -9.138], [2.235, 7.908, -9.144], [0.005, 6.223, -8.841], [0.001, -0.01, -8.758], [-0.006, 11.012, -6.679], [2.249, 3.204, -6.819], [-0.006, 4.68, -6.694], [-2.261, 3.203, -6.821], [0.0, 12.537, -4.5], [-2.25, 7.905, -4.5], [0.0, 6.213, -4.5], [2.25, 7.905, -4.5], [0.0, 11.068, -2.25], [2.25, 3.273, -2.25], [0.0, 4.744, -2.25], [-2.25, 3.273, -2.25], [0.0, 12.537, 0.0], [-2.25, 7.905, 0.0], [0.0, 6.213, 0.0], [2.25, 7.905, 0.0], [0.0, 11.068, 2.25], [2.25, 3.273, 2.25], [0.0, 4.744, 2.25], [-2.25, 3.273, 2.25], [0.0, 12.537, 4.5], [-2.25, 7.905, 4.5], [0.0, 6.213, 4.5], [2.25, 7.905, 4.5], [-0.007, 11.0, 6.677], [2.239, 3.205, 6.821], [-0.006, 4.692, 6.698], [-2.252, 3.208, 6.818], [-0.002, 6.276, 8.816], [-4.499, 6.234, 8.806], [2.263, 7.901, 9.129], [-2.267, 7.903, 9.136], [-0.012, 10.875, 10.892], [-0.007, 4.649, 10.971], [2.214, 9.416, 11.576], [-2.231, 9.408, 11.596], [-0.025, 12.361, 13.114], [-0.014, 6.058, 13.249], [-0.006, 2.805, 13.444], [2.214, 7.522, 13.742], [-2.253, 7.484, 13.747], [-2.376, 4.554, 14.134], [2.334, 4.584, 14.148], [-0.037, 9.104, 14.194], [-0.026, 4.476, 15.801], [-0.03, 1.282, 15.831], [-2.09, 9.113, 16.352], [2.018, 9.128, 16.362], [2.142, 6.192, 16.479], [-2.223, 6.16, 16.478], [-0.037, 2.918, 18.265], [-0.04, 9.275, 18.193], [-0.038, 6.066, 18.26], [-0.043, 12.347, 18.211], [2.231, 4.466, 19.038], [-2.311, 4.466, 19.054], [2.179, 7.672, 19.072], [-2.259, 7.651, 19.065], [-0.032, 4.547, 20.826], [-0.048, 10.854, 20.891], [-0.032, 7.641, 20.896], [-0.047, 1.293, 20.791], [-2.296, 9.209, 21.609], [2.209, 9.257, 21.645], [2.216, 6.127, 21.714], [-2.298, 6.122, 21.709], [-0.034, 2.917, 23.418], [-0.05, 9.263, 23.508], [-0.016, 6.143, 23.597], [-0.07, 12.459, 23.599]]}, "structure_relaxed_in_r2scan": {"lattice_angstrom": [[4.501, 6.324, 0.0], [-4.501, 6.324, 0.0], [2.195, 3.189, 40.486]], "species": ["Au", "Au", "Au", "Au", "Au", "Au", "In", "Au", "Au", "Au", "In", "In", "Cd", "Cd", "Se", "Se", "Te", "Te", "Cd", "Cd", "Se", "Cd", "Se", "Cd", "Cd", "Te", "Cd", "Te", "Se", "Cd", "Se", "Cd", "Cd", "Te", "Cd", "Te", "Se", "Cd", "Se", "Cd", "Cd", "Te", "Cd", "Te", "Se", "Cd", "Se", "Cd", "Cd", "Cd", "Te", "Te", "Se", "Se", "Cd", "Cd", "In", "In", "Au", "Au", "Au", "Au", "Au", "Au", "Au", "Au", "In", "In", "Au", "Au", "Au", "Au", "In", "In", "Au", "Au", "Au", "Au", "Au", "Au", "Au", "Au", "In", "In", "Au", "Au", "Au", "Au", "In", "In"], "cartesian_positions_angstrom": [[-0.055, 1.28, -16.316], [0.049, 7.738, -16.309], [0.014, 4.844, -15.917], [-0.003, 10.807, -16.03], [-2.244, 4.495, -14.221], [2.256, 4.514, -14.247], [0.013, 2.768, -13.95], [-0.004, 8.996, -13.724], [-2.327, 7.449, -13.597], [2.33, 7.443, -13.708], [0.004, 6.085, -13.151], [0.003, 12.152, -13.217], [2.158, 9.467, -11.603], [-2.15, 9.466, -11.566], [0.012, 4.544, -10.948], [0.002, 10.962, -10.829], [-2.22, 7.904, -9.126], [2.235, 7.916, -9.148], [0.013, 6.207, -8.839], [0.003, -0.012, -8.753], [0.002, 11.016, -6.671], [2.258, 3.212, -6.819], [0.003, 4.68, -6.683], [-2.255, 3.211, -6.824], [0.0, 12.537, -4.5], [-2.25, 7.905, -4.5], [0.0, 6.213, -4.5], [2.25, 7.905, -4.5], [0.0, 11.068, -2.25], [2.25, 3.273, -2.25], [0.0, 4.744, -2.25], [-2.25, 3.273, -2.25], [0.0, 12.537, 0.0], [-2.25, 7.905, 0.0], [0.0, 6.213, 0.0], [2.25, 7.905, 0.0], [0.0, 11.068, 2.25], [2.25, 3.273, 2.25], [0.0, 4.744, 2.25], [-2.25, 3.273, 2.25], [0.0, 12.537, 4.5], [-2.25, 7.905, 4.5], [0.0, 6.213, 4.5], [2.25, 7.905, 4.5], [-0.004, 11.004, 6.665], [2.242, 3.218, 6.814], [-0.004, 4.693, 6.675], [-2.25, 3.219, 6.812], [-0.005, 6.276, 8.792], [-4.499, 6.234, 8.8], [2.261, 7.908, 9.106], [-2.267, 7.914, 9.112], [-0.005, 10.886, 10.888], [-0.004, 4.668, 10.934], [2.214, 9.432, 11.561], [-2.224, 9.432, 11.577], [-0.018, 12.308, 13.144], [-0.016, 6.065, 13.23], [-0.01, 2.832, 13.391], [2.224, 7.519, 13.688], [-2.263, 7.502, 13.685], [-2.336, 4.524, 14.13], [2.308, 4.537, 14.136], [-0.026, 9.052, 14.328], [-0.021, 4.406, 15.881], [-0.023, 1.292, 15.774], [-2.077, 9.106, 16.376], [2.013, 9.115, 16.391], [2.127, 6.202, 16.414], [-2.205, 6.176, 16.427], [-0.048, 2.894, 18.321], [-0.048, 9.247, 18.303], [-0.045, 6.09, 18.266], [-0.042, 12.408, 18.201], [2.238, 4.511, 18.954], [-2.331, 4.503, 18.978], [2.163, 7.634, 19.071], [-2.258, 7.632, 19.088], [-0.024, 4.544, 20.819], [-0.071, 10.791, 20.953], [-0.033, 7.697, 20.994], [-0.062, 1.323, 20.795], [-2.32, 9.218, 21.64], [2.222, 9.282, 21.679], [2.218, 6.111, 21.692], [-2.316, 6.078, 21.636], [-0.034, 2.887, 23.414], [-0.076, 9.306, 23.64], [-0.005, 6.19, 23.528], [-0.095, 12.442, 23.543]]}}, {"contact_face": "(110)", "contact_strains_percent": [6.7, 1.3], "area_angstrom2": 85.4, "formula": "Au37Cd33In16Se18Te15", "electron_barrier_eV": 0.13, "hole_barrier_eV": 0.97, "interface_energy_J_per_m2": 0.44, "rough_electron_barriers_at_the_semiconductors_upper_and_lower_faces_from_the_field_in_its_middle_eV": [0.27, -0.01], "k_mesh": [4, 2, 1], "largest_force_eV_per_angstrom": 0.051, "relaxation_settled": true, "thickest_mixed_layer_angstrom": 1.1, "contact_atoms": 53, "contact_atoms_over_3.6_angstrom_from_the_semiconductors": 34, "structure_from_the_learned_potential": {"lattice_angstrom": [[4.501, 6.324, 0.0], [-9.002, 6.324, 0.0], [5.638, 0.785, 37.391]], "species": ["Au", "Au", "In", "Au", "Au", "Au", "Au", "Au", "Au", "In", "Au", "In", "Cd", "Cd", "In", "Cd", "Se", "Se", "Se", "Te", "Te", "Te", "Cd", "Cd", "Cd", "Se", "Cd", "Se", "Cd", "Se", "Cd", "Cd", "Te", "Cd", "Te", "Cd", "Te", "Se", "Cd", "Se", "Cd", "Se", "Cd", "Cd", "Te", "Cd", "Te", "Cd", "Te", "Se", "Cd", "Se", "Cd", "Se", "Cd", "Cd", "Te", "Cd", "Te", "Cd", "Te", "Se", "Cd", "Se", "Cd", "Se", "Cd", "Cd", "Cd", "Cd", "Te", "Te", "Te", "Se", "Se", "Cd", "Se", "Cd", "Cd", "In", "Au", "In", "In", "In", "Au", "Au", "Au", "Au", "Au", "Au", "Au", "Au", "Au", "Au", "Au", "In", "In", "In", "In", "Au", "Au", "Au", "Au", "Au", "Au", "Au", "Au", "Au", "Au", "Au", "Au", "In", "In", "In", "In", "Au", "Au", "Au", "Au"], "cartesian_positions_angstrom": [[0.441, 5.158, -15.17], [-3.729, 4.064, -15.356], [-3.897, 8.566, -14.407], [-6.964, 4.703, -14.17], [-2.115, 6.244, -14.429], [2.64, 3.805, -14.237], [1.926, 7.983, -14.051], [0.098, 2.617, -13.685], [-0.942, 8.714, -13.781], [4.166, 6.227, -13.475], [-6.486, 7.43, -13.481], [-4.472, 5.623, -13.199], [0.18, 6.408, -12.669], [-2.095, 2.945, -11.649], [2.15, 3.029, -11.514], [-2.291, 9.703, -11.544], [-4.693, 11.036, -11.119], [0.012, 4.57, -10.831], [-4.302, 4.473, -10.862], [-2.238, 1.587, -9.098], [-6.754, 7.837, -9.064], [-2.244, 7.997, -9.193], [4.436, 6.18, -8.871], [-4.401, 6.256, -8.874], [-0.011, 6.315, -8.761], [-4.504, 4.717, -6.712], [-2.238, 9.528, -6.806], [-4.5, 11.0, -6.705], [2.237, 3.23, -6.78], [-0.015, 4.694, -6.682], [-2.271, 3.224, -6.788], [-4.501, 6.213, -4.5], [-2.25, 7.905, -4.5], [-4.501, 12.537, -4.5], [-6.751, 7.905, -4.5], [0.0, 6.213, -4.5], [2.25, 7.905, -4.5], [-4.501, 4.744, -2.25], [-2.25, 9.598, -2.25], [-4.501, 11.068, -2.25], [2.25, 3.273, -2.25], [0.0, 4.744, -2.25], [-2.25, 3.273, -2.25], [-4.501, 6.213, 0.0], [-2.25, 7.905, 0.0], [-4.501, 12.537, 0.0], [-6.751, 7.905, 0.0], [0.0, 6.213, 0.0], [2.25, 7.905, 0.0], [-4.501, 4.744, 2.25], [-2.25, 9.598, 2.25], [-4.501, 11.068, 2.25], [2.25, 3.273, 2.25], [0.0, 4.744, 2.25], [-2.25, 3.273, 2.25], [-4.501, 6.213, 4.5], [-2.25, 7.905, 4.5], [-4.501, 12.537, 4.5], [-6.751, 7.905, 4.5], [0.0, 6.213, 4.5], [2.25, 7.905, 4.5], [-4.518, 4.712, 6.702], [-2.284, 9.605, 6.736], [-4.526, 11.062, 6.763], [2.244, 3.22, 6.796], [0.011, 4.724, 6.728], [-2.246, 3.25, 6.773], [0.091, 6.275, 8.892], [-4.61, 6.297, 8.84], [-4.502, 12.462, 9.052], [-2.262, 7.81, 8.911], [-2.177, 1.618, 9.073], [-6.832, 7.953, 9.139], [-4.511, 4.624, 10.915], [0.026, 4.889, 11.194], [-2.324, 9.508, 11.077], [-4.514, 11.033, 11.335], [2.188, 3.239, 11.522], [-2.224, 3.293, 11.378], [-0.704, 1.73, 13.336], [-6.845, 7.384, 13.324], [-5.324, 5.018, 13.464], [0.264, 6.281, 13.496], [-4.406, 8.585, 13.56], [-1.579, 8.566, 13.624], [1.133, 8.956, 13.932], [-3.555, 11.326, 14.107], [1.429, 3.476, 14.524], [-3.039, 6.316, 14.311], [2.694, 5.932, 14.821], [-1.286, 4.236, 14.966], [-4.217, 4.466, 16.07], [-5.052, 9.792, 15.942], [-0.872, 6.85, 16.092], [0.47, 1.093, 15.841], [-3.726, 7.312, 16.858], [0.844, 4.664, 16.984], [-2.427, 1.98, 16.588], [-6.958, 5.151, 16.685], [-1.26, 9.106, 17.638], [3.477, 5.82, 17.663], [-1.984, 4.499, 17.959], [-6.346, 7.909, 17.57], [0.542, 7.055, 18.562], [-3.972, 9.72, 18.551], [-4.692, 5.107, 18.922], [-0.084, 2.321, 18.353], [-2.38, 7.081, 19.286], [2.236, 3.907, 19.341], [-3.016, 2.978, 20.191], [-7.614, 6.07, 19.348], [-1.764, 9.732, 20.612], [2.924, 6.832, 20.222], [-0.581, 4.562, 20.445], [-5.351, 7.594, 20.45], [-3.494, 5.721, 21.394], [0.891, 2.09, 21.073], [-0.289, 7.334, 21.248], [-4.53, 10.178, 21.242]]}, "structure_relaxed_in_r2scan": {"lattice_angstrom": [[4.501, 6.324, 0.0], [-9.002, 6.324, 0.0], [5.665, 0.859, 37.391]], "species": ["Au", "Au", "In", "Au", "Au", "Au", "Au", "Au", "Au", "In", "Au", "In", "Cd", "Cd", "In", "Cd", "Se", "Se", "Se", "Te", "Te", "Te", "Cd", "Cd", "Cd", "Se", "Cd", "Se", "Cd", "Se", "Cd", "Cd", "Te", "Cd", "Te", "Cd", "Te", "Se", "Cd", "Se", "Cd", "Se", "Cd", "Cd", "Te", "Cd", "Te", "Cd", "Te", "Se", "Cd", "Se", "Cd", "Se", "Cd", "Cd", "Te", "Cd", "Te", "Cd", "Te", "Se", "Cd", "Se", "Cd", "Se", "Cd", "Cd", "Cd", "Cd", "Te", "Te", "Te", "Se", "Se", "Cd", "Se", "Cd", "Cd", "In", "Au", "In", "In", "In", "Au", "Au", "Au", "Au", "Au", "Au", "Au", "Au", "Au", "Au", "Au", "In", "In", "In", "In", "Au", "Au", "Au", "Au", "Au", "Au", "Au", "Au", "Au", "Au", "Au", "Au", "In", "In", "In", "In", "Au", "Au", "Au", "Au"], "cartesian_positions_angstrom": [[0.436, 5.129, -15.161], [-3.735, 4.052, -15.404], [-3.866, 8.546, -14.413], [-6.942, 4.684, -14.144], [-2.088, 6.213, -14.46], [2.645, 3.804, -14.264], [1.919, 8.015, -13.998], [0.114, 2.586, -13.709], [-0.942, 8.712, -13.777], [4.198, 6.192, -13.482], [-6.469, 7.421, -13.54], [-4.433, 5.605, -13.238], [0.166, 6.408, -12.672], [-2.159, 2.946, -11.614], [2.162, 3.043, -11.552], [-2.28, 9.748, -11.551], [-4.698, 11.028, -11.08], [-0.006, 4.555, -10.852], [-4.317, 4.537, -10.849], [-2.241, 1.573, -9.058], [-6.762, 7.85, -9.076], [-2.24, 8.009, -9.188], [4.444, 6.172, -8.853], [-4.407, 6.275, -8.854], [-0.025, 6.294, -8.78], [-4.501, 4.724, -6.695], [-2.23, 9.539, -6.814], [-4.496, 10.996, -6.682], [2.24, 3.232, -6.797], [-0.012, 4.698, -6.676], [-2.268, 3.24, -6.789], [-4.501, 6.213, -4.5], [-2.25, 7.905, -4.5], [-4.501, 12.537, -4.5], [-6.751, 7.905, -4.5], [0.0, 6.213, -4.5], [2.25, 7.905, -4.5], [-4.501, 4.744, -2.25], [-2.25, 9.598, -2.25], [-4.501, 11.068, -2.25], [2.25, 3.273, -2.25], [0.0, 4.744, -2.25], [-2.25, 3.273, -2.25], [-4.501, 6.213, 0.0], [-2.25, 7.905, 0.0], [-4.501, 12.537, 0.0], [-6.751, 7.905, 0.0], [0.0, 6.213, 0.0], [2.25, 7.905, 0.0], [-4.501, 4.744, 2.25], [-2.25, 9.598, 2.25], [-4.501, 11.068, 2.25], [2.25, 3.273, 2.25], [0.0, 4.744, 2.25], [-2.25, 3.273, 2.25], [-4.501, 6.213, 4.5], [-2.25, 7.905, 4.5], [-4.501, 12.537, 4.5], [-6.751, 7.905, 4.5], [0.0, 6.213, 4.5], [2.25, 7.905, 4.5], [-4.516, 4.715, 6.689], [-2.277, 9.611, 6.746], [-4.524, 11.058, 6.748], [2.242, 3.222, 6.81], [0.012, 4.725, 6.716], [-2.245, 3.26, 6.78], [0.087, 6.259, 8.898], [-4.615, 6.295, 8.84], [-4.496, 12.466, 9.036], [-2.263, 7.813, 8.91], [-2.183, 1.617, 9.058], [-6.827, 7.966, 9.146], [-4.513, 4.609, 10.88], [0.038, 4.88, 11.196], [-2.307, 9.48, 11.122], [-4.508, 11.025, 11.305], [2.213, 3.238, 11.577], [-2.226, 3.298, 11.383], [-0.73, 1.708, 13.326], [-6.853, 7.352, 13.356], [-5.308, 5.005, 13.453], [0.27, 6.275, 13.513], [-4.409, 8.564, 13.579], [-1.582, 8.529, 13.64], [1.127, 8.976, 13.907], [-3.553, 11.288, 14.095], [1.428, 3.432, 14.557], [-3.054, 6.31, 14.371], [2.67, 5.908, 14.839], [-1.276, 4.235, 14.928], [-4.23, 4.459, 16.078], [-5.055, 9.78, 15.94], [-0.865, 6.837, 16.099], [0.438, 1.062, 15.827], [-3.746, 7.31, 16.874], [0.828, 4.632, 17.003], [-2.381, 2.016, 16.55], [-6.966, 5.167, 16.679], [-1.322, 9.109, 17.586], [3.424, 5.834, 17.681], [-1.983, 4.51, 17.991], [-6.361, 7.876, 17.53], [0.577, 7.122, 18.504], [-4.005, 9.734, 18.54], [-4.679, 5.109, 18.926], [-0.076, 2.315, 18.332], [-2.385, 7.125, 19.277], [2.258, 3.897, 19.347], [-3.016, 2.996, 20.2], [-7.557, 6.039, 19.347], [-1.756, 9.706, 20.574], [2.938, 6.88, 20.203], [-0.559, 4.555, 20.429], [-5.384, 7.601, 20.444], [-3.447, 5.786, 21.395], [0.872, 2.116, 21.053], [-0.286, 7.324, 21.186], [-4.492, 10.174, 21.245]]}}, {"contact_face": "(001)", "contact_strains_percent": [5.5, -5.4], "area_angstrom2": 85.4, "formula": "Au43Cd39In19Se18Te22", "electron_barrier_eV": 0.08, "hole_barrier_eV": 1.02, "interface_energy_J_per_m2": 0.46, "k_mesh": [4, 2, 1], "largest_force_eV_per_angstrom": 0.045, "relaxation_settled": true, "thickest_mixed_layer_angstrom": 0.0, "contact_atoms": 62, "contact_atoms_over_3.6_angstrom_from_the_semiconductors": 48, "structure_from_the_learned_potential": {"lattice_angstrom": [[4.501, 6.324, 0.0], [-9.002, 6.324, 0.0], [-1.122, 2.766, 44.681]], "species": ["Au", "In", "Au", "In", "Au", "In", "Au", "In", "In", "Au", "In", "Au", "Au", "Au", "Au", "In", "Cd", "Cd", "Te", "Te", "Cd", "Te", "Cd", "Se", "Se", "Se", "Cd", "Cd", "Te", "Te", "Cd", "Cd", "Cd", "Te", "Se", "Cd", "Se", "Cd", "Se", "Cd", "Cd", "Te", "Cd", "Te", "Cd", "Te", "Se", "Cd", "Se", "Cd", "Se", "Cd", "Cd", "Te", "Cd", "Te", "Cd", "Te", "Se", "Cd", "Se", "Cd", "Se", "Cd", "Cd", "Te", "Cd", "Te", "Cd", "Te", "Se", "Cd", "Se", "Cd", "Se", "Cd", "Cd", "Cd", "Cd", "Te", "Te", "Te", "Se", "Cd", "Se", "Se", "Cd", "Cd", "Cd", "Cd", "Te", "Te", "Cd", "Te", "Te", "In", "Au", "In", "In", "In", "In", "Au", "In", "Au", "Au", "Au", "Au", "Au", "Au", "Au", "Au", "Au", "Au", "Au", "Au", "Au", "Au", "In", "In", "In", "Au", "Au", "Au", "Au", "Au", "Au", "In", "In", "In", "Au", "Au", "Au", "Au", "Au", "Au", "Au", "Au", "Au", "Au", "Au", "Au"], "cartesian_positions_angstrom": [[-5.083, 4.119, -18.726], [-1.899, 5.178, -18.366], [1.076, 6.354, -18.42], [-0.571, 1.073, -18.218], [-6.389, 8.42, -18.22], [-3.564, 9.387, -17.983], [-2.616, 7.138, -16.467], [-6.014, 6.123, -16.726], [0.09, 8.355, -16.741], [-4.249, 11.603, -16.318], [2.224, 4.314, -16.287], [0.802, 1.849, -15.992], [-0.16, 5.605, -15.988], [-3.782, 4.604, -15.989], [-2.047, 9.97, -15.515], [-1.462, 3.289, -15.333], [-4.378, 12.311, -13.647], [-4.488, 6.065, -13.708], [-6.715, 7.917, -13.61], [-2.361, 8.066, -13.514], [-0.149, 6.301, -13.336], [2.32, 7.728, -13.271], [2.241, 3.272, -11.325], [-4.514, 11.068, -11.274], [-4.485, 4.792, -11.308], [-0.026, 4.732, -11.202], [-2.24, 9.673, -11.178], [-2.285, 3.278, -11.16], [-6.762, 7.918, -9.058], [-2.233, 7.908, -9.001], [-4.508, 12.547, -9.012], [-4.502, 6.249, -9.026], [0.004, 6.205, -8.941], [2.238, 7.899, -8.941], [-4.517, 4.769, -6.775], [-2.253, 9.597, -6.74], [-4.504, 11.068, -6.766], [2.263, 3.242, -6.764], [0.002, 4.716, -6.727], [-2.276, 3.293, -6.714], [-4.501, 6.213, -4.5], [-2.25, 7.905, -4.5], [-4.501, 12.537, -4.5], [-6.751, 7.905, -4.5], [0.0, 6.213, -4.5], [2.25, 7.905, -4.5], [-4.501, 4.744, -2.25], [-2.25, 9.598, -2.25], [-4.501, 11.068, -2.25], [2.25, 3.273, -2.25], [0.0, 4.744, -2.25], [-2.25, 3.273, -2.25], [-4.501, 6.213, 0.0], [-2.25, 7.905, 0.0], [-4.501, 12.537, 0.0], [-6.751, 7.905, 0.0], [0.0, 6.213, 0.0], [2.25, 7.905, 0.0], [-4.501, 4.744, 2.25], [-2.25, 9.598, 2.25], [-4.501, 11.068, 2.25], [2.25, 3.273, 2.25], [0.0, 4.744, 2.25], [-2.25, 3.273, 2.25], [-4.501, 6.213, 4.5], [-2.25, 7.905, 4.5], [-4.501, 12.537, 4.5], [-6.751, 7.905, 4.5], [0.0, 6.213, 4.5], [2.25, 7.905, 4.5], [-4.518, 4.708, 6.698], [-2.266, 9.557, 6.773], [-4.506, 11.045, 6.747], [2.235, 3.241, 6.78], [0.002, 4.746, 6.751], [-2.239, 3.268, 6.74], [-4.562, 6.258, 8.852], [0.032, 6.229, 8.985], [-4.487, 12.529, 8.972], [-2.226, 1.59, 8.991], [-2.265, 7.869, 9.035], [-6.781, 7.956, 9.104], [-4.564, 4.71, 11.029], [-2.242, 3.354, 11.188], [0.014, 4.806, 11.277], [-4.517, 11.043, 11.234], [-2.283, 9.584, 11.278], [2.201, 3.257, 11.455], [-4.68, 6.206, 13.21], [-8.96, 6.317, 13.338], [-2.231, 1.677, 13.43], [-2.308, 7.736, 13.487], [0.07, 6.091, 13.675], [-6.749, 8.0, 13.817], [-4.521, 4.103, 15.087], [-1.659, 3.624, 15.661], [0.8, 4.808, 15.95], [3.703, 5.425, 15.915], [-2.912, 8.155, 16.232], [-7.197, 8.746, 16.91], [0.661, 7.121, 17.422], [-0.962, 1.568, 17.489], [-5.606, 4.931, 17.527], [-3.865, 10.175, 17.75], [-2.102, 6.024, 17.726], [-4.96, 7.543, 18.061], [-7.726, 6.49, 18.448], [-3.022, 3.367, 18.324], [-1.341, 8.67, 18.582], [2.453, 5.056, 18.388], [-0.248, 4.16, 18.702], [-2.342, 10.714, 20.311], [0.677, 2.131, 20.389], [-0.809, 6.465, 20.4], [-3.99, 5.477, 19.9], [-5.515, 9.455, 20.125], [1.984, 7.398, 20.157], [-3.184, 7.994, 20.9], [-4.77, 12.143, 20.841], [-1.757, 3.77, 21.045], [-0.061, 9.188, 21.142], [-6.052, 6.945, 21.232], [1.381, 4.768, 21.214], [-3.951, 10.108, 22.703], [-1.011, 1.637, 22.75], [-2.372, 5.885, 22.792], [-5.404, 4.883, 23.018], [-6.905, 9.015, 23.079], [0.619, 6.924, 22.963], [-1.656, 8.522, 23.647], [-7.849, 6.382, 23.598], [-0.205, 4.269, 23.789], [-3.145, 3.261, 23.72], [-4.48, 7.547, 23.7], [2.878, 5.328, 23.795], [-2.576, 10.608, 25.382], [0.389, 2.086, 25.484], [-0.741, 6.452, 25.557], [-3.752, 5.424, 25.522], [-5.346, 9.562, 25.608], [2.167, 7.469, 25.546]]}, "structure_relaxed_in_r2scan": {"lattice_angstrom": [[4.501, 6.324, 0.0], [-9.002, 6.324, 0.0], [-1.107, 2.78, 44.633]], "species": ["Au", "In", "Au", "In", "Au", "In", "Au", "In", "In", "Au", "In", "Au", "Au", "Au", "Au", "In", "Cd", "Cd", "Te", "Te", "Cd", "Te", "Cd", "Se", "Se", "Se", "Cd", "Cd", "Te", "Te", "Cd", "Cd", "Cd", "Te", "Se", "Cd", "Se", "Cd", "Se", "Cd", "Cd", "Te", "Cd", "Te", "Cd", "Te", "Se", "Cd", "Se", "Cd", "Se", "Cd", "Cd", "Te", "Cd", "Te", "Cd", "Te", "Se", "Cd", "Se", "Cd", "Se", "Cd", "Cd", "Te", "Cd", "Te", "Cd", "Te", "Se", "Cd", "Se", "Cd", "Se", "Cd", "Cd", "Cd", "Cd", "Te", "Te", "Te", "Se", "Cd", "Se", "Se", "Cd", "Cd", "Cd", "Cd", "Te", "Te", "Cd", "Te", "Te", "In", "Au", "In", "In", "In", "In", "Au", "In", "Au", "Au", "Au", "Au", "Au", "Au", "Au", "Au", "Au", "Au", "Au", "Au", "Au", "Au", "In", "In", "In", "Au", "Au", "Au", "Au", "Au", "Au", "In", "In", "In", "Au", "Au", "Au", "Au", "Au", "Au", "Au", "Au", "Au", "Au", "Au", "Au"], "cartesian_positions_angstrom": [[-5.13, 4.114, -18.727], [-1.914, 5.156, -18.368], [0.918, 6.32, -18.53], [-0.581, 1.054, -18.214], [-6.465, 8.357, -18.281], [-3.531, 9.395, -18.038], [-2.66, 7.069, -16.433], [-6.064, 6.094, -16.635], [0.039, 8.329, -16.716], [-4.314, 11.547, -16.274], [2.173, 4.195, -16.218], [0.809, 1.723, -15.961], [-0.149, 5.605, -15.986], [-3.811, 4.57, -15.954], [-2.147, 9.852, -15.58], [-1.448, 3.224, -15.44], [-4.37, 12.346, -13.645], [-4.434, 6.129, -13.726], [-6.671, 7.949, -13.57], [-2.288, 8.05, -13.476], [-0.052, 6.293, -13.344], [2.359, 7.785, -13.255], [2.256, 3.312, -11.301], [-4.491, 11.093, -11.256], [-4.465, 4.831, -11.315], [-0.007, 4.75, -11.178], [-2.216, 9.717, -11.182], [-2.279, 3.314, -11.152], [-6.744, 7.933, -9.043], [-2.221, 7.933, -9.003], [-4.493, 12.564, -9.011], [-4.484, 6.256, -9.033], [0.016, 6.223, -8.939], [2.252, 7.92, -8.931], [-4.507, 4.779, -6.773], [-2.248, 9.614, -6.742], [-4.497, 11.081, -6.761], [2.269, 3.263, -6.761], [0.009, 4.73, -6.724], [-2.267, 3.31, -6.712], [-4.501, 6.213, -4.5], [-2.25, 7.905, -4.5], [-4.501, 12.537, -4.5], [-6.751, 7.905, -4.5], [0.0, 6.213, -4.5], [2.25, 7.905, -4.5], [-4.501, 4.744, -2.25], [-2.25, 9.598, -2.25], [-4.501, 11.068, -2.25], [2.25, 3.273, -2.25], [0.0, 4.744, -2.25], [-2.25, 3.273, -2.25], [-4.501, 6.213, 0.0], [-2.25, 7.905, 0.0], [-4.501, 12.537, 0.0], [-6.751, 7.905, 0.0], [0.0, 6.213, 0.0], [2.25, 7.905, 0.0], [-4.501, 4.744, 2.25], [-2.25, 9.598, 2.25], [-4.501, 11.068, 2.25], [2.25, 3.273, 2.25], [0.0, 4.744, 2.25], [-2.25, 3.273, 2.25], [-4.501, 6.213, 4.5], [-2.25, 7.905, 4.5], [-4.501, 12.537, 4.5], [-6.751, 7.905, 4.5], [0.0, 6.213, 4.5], [2.25, 7.905, 4.5], [-4.521, 4.707, 6.691], [-2.273, 9.568, 6.775], [-4.508, 11.055, 6.743], [2.234, 3.256, 6.78], [-0.005, 4.745, 6.747], [-2.245, 3.272, 6.746], [-4.562, 6.244, 8.85], [-0.006, 6.215, 8.992], [-4.493, 12.546, 8.965], [-2.255, 1.576, 8.985], [-2.281, 7.879, 9.033], [-6.778, 7.962, 9.098], [-4.584, 4.71, 11.023], [-2.283, 3.32, 11.207], [-0.048, 4.785, 11.261], [-4.511, 11.06, 11.212], [-2.295, 9.578, 11.297], [2.185, 3.33, 11.399], [-4.731, 6.276, 13.162], [-8.939, 6.295, 13.346], [-2.321, 1.502, 13.365], [-2.381, 7.75, 13.518], [-0.082, 5.986, 13.702], [-6.788, 8.113, 13.787], [-4.692, 4.153, 14.991], [-1.939, 3.4, 15.541], [0.263, 4.812, 16.093], [4.298, 5.554, 16.046], [-2.934, 8.057, 16.317], [-7.298, 8.776, 16.784], [0.756, 7.145, 17.406], [-0.95, 1.563, 17.572], [-5.436, 4.956, 17.571], [-3.78, 10.117, 17.946], [-1.931, 6.004, 17.845], [-5.054, 7.624, 18.024], [-7.657, 6.505, 18.394], [-2.951, 3.409, 18.291], [-1.255, 8.672, 18.543], [2.456, 4.895, 18.023], [-0.12, 4.102, 18.865], [-2.3, 10.706, 20.351], [0.729, 2.081, 20.552], [-0.802, 6.492, 20.529], [-3.845, 5.532, 19.898], [-5.578, 9.54, 20.124], [2.009, 7.334, 20.077], [-3.178, 8.052, 20.852], [-4.757, 12.148, 20.786], [-1.739, 3.727, 21.083], [0.009, 9.196, 21.055], [-5.958, 6.948, 21.08], [1.418, 4.826, 21.287], [-3.991, 10.115, 22.687], [-1.059, 1.612, 22.818], [-2.413, 5.867, 22.826], [-5.376, 4.905, 22.922], [-6.852, 9.048, 23.09], [0.668, 6.935, 23.022], [-1.668, 8.52, 23.524], [-7.792, 6.42, 23.454], [-0.221, 4.284, 23.72], [-3.192, 3.252, 23.7], [-4.5, 7.549, 23.657], [2.936, 5.34, 23.872], [-2.567, 10.624, 25.262], [0.426, 2.11, 25.42], [-0.784, 6.407, 25.556], [-3.809, 5.404, 25.543], [-5.304, 9.565, 25.686], [2.149, 7.512, 25.689]]}}, {"contact_face": "(101)", "contact_strains_percent": [4.9, -3.5], "area_angstrom2": 85.4, "formula": "Au37Cd32In16Se18Te15", "electron_barrier_eV": 0.08, "hole_barrier_eV": 1.02, "interface_energy_J_per_m2": 0.5, "rough_electron_barriers_at_the_semiconductors_upper_and_lower_faces_from_the_field_in_its_middle_eV": [0.16, -0.01], "k_mesh": [4, 2, 1], "largest_force_eV_per_angstrom": 0.061, "relaxation_settled": true, "thickest_mixed_layer_angstrom": 0.0, "contact_atoms": 53, "contact_atoms_over_3.6_angstrom_from_the_semiconductors": 36, "structure_from_the_learned_potential": {"lattice_angstrom": [[0.0, 6.324, 0.0], [-13.502, 0.0, 0.0], [1.856, -1.049, 37.098]], "species": ["Au", "Au", "Au", "Au", "In", "Au", "Au", "Au", "Au", "Au", "In", "In", "In", "Au", "Cd", "Se", "Cd", "Se", "Se", "Te", "Te", "Te", "Cd", "Cd", "Cd", "Se", "Cd", "Se", "Cd", "Se", "Cd", "Cd", "Te", "Cd", "Te", "Cd", "Te", "Se", "Cd", "Se", "Cd", "Se", "Cd", "Cd", "Te", "Cd", "Te", "Cd", "Te", "Se", "Cd", "Se", "Cd", "Se", "Cd", "Cd", "Te", "Cd", "Te", "Cd", "Te", "Se", "Cd", "Se", "Cd", "Se", "Cd", "Cd", "Te", "Cd", "Cd", "Te", "Te", "Se", "Se", "Cd", "Se", "Cd", "Cd", "In", "Au", "Au", "In", "In", "In", "Au", "Au", "Au", "Au", "Au", "Au", "Au", "Au", "Au", "Au", "Au", "In", "In", "In", "In", "Au", "Au", "Au", "Au", "Au", "Au", "Au", "Au", "Au", "Au", "Au", "Au", "In", "In", "In", "In", "Au", "Au"], "cartesian_positions_angstrom": [[-11.298, 4.773, -14.935], [-4.472, 4.56, -15.329], [-4.269, 1.824, -14.744], [-1.526, 2.39, -14.413], [-9.585, 2.623, -13.994], [-2.308, 5.963, -14.107], [-7.191, 4.397, -14.206], [-9.268, 6.214, -13.551], [-6.941, 1.607, -13.727], [-12.347, 2.538, -13.625], [-13.002, 6.278, -13.328], [-5.066, -0.24, -13.073], [-2.149, 4.034, -12.238], [-1.985, 1.335, -11.889], [-6.938, 3.207, -11.489], [-9.063, 4.887, -11.22], [-11.151, 3.196, -11.238], [-13.329, 4.847, -11.038], [-4.546, 4.578, -10.962], [-2.272, 1.594, -9.184], [-6.75, 1.613, -9.126], [-11.227, 1.589, -8.971], [-8.971, 6.234, -8.921], [-13.525, -0.008, -8.777], [-4.498, -0.065, -8.842], [-8.969, 4.734, -6.728], [-11.208, 3.279, -6.731], [-4.513, 4.695, -6.708], [-6.762, 3.2, -6.795], [-0.0, 4.692, -6.698], [-2.258, 3.25, -6.789], [-9.002, 6.213, -4.5], [-11.252, 1.58, -4.5], [-4.501, 6.213, -4.5], [-6.751, 1.58, -4.5], [0.0, 6.213, -4.5], [-2.25, 1.58, -4.5], [-9.002, 4.744, -2.25], [-11.252, 3.273, -2.25], [-4.501, 4.744, -2.25], [-6.751, 3.273, -2.25], [0.0, 4.744, -2.25], [-2.25, 3.273, -2.25], [-9.002, 6.213, 0.0], [-11.252, 1.58, 0.0], [-4.501, 6.213, 0.0], [-6.751, 1.58, 0.0], [0.0, 6.213, 0.0], [-2.25, 1.58, 0.0], [-9.002, 4.744, 2.25], [-11.252, 3.273, 2.25], [-4.501, 4.744, 2.25], [-6.751, 3.273, 2.25], [0.0, 4.744, 2.25], [-2.25, 3.273, 2.25], [-9.002, 6.213, 4.5], [-11.252, 1.58, 4.5], [-4.501, 6.213, 4.5], [-6.751, 1.58, 4.5], [0.0, 6.213, 4.5], [-2.25, 1.58, 4.5], [-9.026, 4.713, 6.707], [-11.269, 3.219, 6.791], [-4.469, 4.704, 6.712], [-6.748, 3.297, 6.73], [0.003, 4.744, 6.758], [-2.223, 3.225, 6.792], [-13.482, 0.01, 8.905], [-6.705, 1.489, 8.892], [-9.038, 6.282, 8.859], [-4.456, 6.145, 8.945], [-2.28, 1.599, 9.114], [-11.24, 1.667, 9.147], [-8.882, 4.58, 10.932], [-0.047, 4.764, 11.117], [-6.637, 2.984, 11.217], [-4.527, 4.679, 11.18], [-2.29, 3.174, 11.451], [-11.254, 3.377, 11.5], [-8.078, 5.446, 13.293], [-5.197, 5.861, 13.363], [-7.162, 1.721, 13.579], [-0.665, 5.131, 13.7], [-11.242, 1.762, 13.784], [-4.349, 2.203, 13.796], [-1.597, 2.572, 14.057], [-11.195, 5.178, 14.154], [-9.076, 3.425, 14.888], [-2.677, 0.148, 14.945], [-9.152, 0.571, 15.378], [-6.212, 3.8, 15.195], [-13.077, 0.56, 15.548], [-12.941, 3.447, 15.649], [-6.136, 0.297, 15.855], [-10.716, 2.166, 17.071], [-4.097, 2.081, 16.68], [-10.865, 5.125, 16.966], [-4.101, 4.89, 16.692], [-1.31, 2.013, 17.225], [-7.81, 2.161, 17.353], [-1.218, 5.176, 17.226], [-8.03, 5.042, 17.318], [-12.705, 3.597, 18.626], [-5.918, 3.737, 18.806], [-12.533, 0.429, 18.502], [-5.984, 0.329, 18.626], [-9.662, 3.819, 19.272], [-3.025, 3.562, 18.947], [-9.74, 0.423, 19.305], [-3.104, 0.312, 18.828], [-7.637, 2.059, 20.367], [-0.91, 1.836, 20.165], [-7.66, 5.437, 20.771], [-0.992, 5.255, 20.219], [-11.434, 2.117, 20.742], [-4.673, 1.872, 20.634], [-11.757, 5.126, 20.96], [-4.786, 5.334, 20.93]]}, "structure_relaxed_in_r2scan": {"lattice_angstrom": [[0.0, 6.324, 0.0], [-13.502, 0.0, 0.0], [1.789, -1.003, 37.077]], "species": ["Au", "Au", "Au", "Au", "In", "Au", "Au", "Au", "Au", "Au", "In", "In", "In", "Au", "Cd", "Se", "Cd", "Se", "Se", "Te", "Te", "Te", "Cd", "Cd", "Cd", "Se", "Cd", "Se", "Cd", "Se", "Cd", "Cd", "Te", "Cd", "Te", "Cd", "Te", "Se", "Cd", "Se", "Cd", "Se", "Cd", "Cd", "Te", "Cd", "Te", "Cd", "Te", "Se", "Cd", "Se", "Cd", "Se", "Cd", "Cd", "Te", "Cd", "Te", "Cd", "Te", "Se", "Cd", "Se", "Cd", "Se", "Cd", "Cd", "Te", "Cd", "Cd", "Te", "Te", "Se", "Se", "Cd", "Se", "Cd", "Cd", "In", "Au", "Au", "In", "In", "In", "Au", "Au", "Au", "Au", "Au", "Au", "Au", "Au", "Au", "Au", "Au", "In", "In", "In", "In", "Au", "Au", "Au", "Au", "Au", "Au", "Au", "Au", "Au", "Au", "Au", "Au", "In", "In", "In", "In", "Au", "Au"], "cartesian_positions_angstrom": [[-11.247, 4.756, -14.916], [-4.452, 4.569, -15.365], [-4.285, 1.86, -14.736], [-1.492, 2.369, -14.37], [-9.547, 2.652, -13.959], [-2.332, 5.979, -14.098], [-7.162, 4.39, -14.263], [-9.225, 6.219, -13.568], [-6.952, 1.625, -13.697], [-12.298, 2.515, -13.651], [-12.961, 6.273, -13.33], [-5.078, -0.214, -13.1], [-2.162, 4.036, -12.234], [-2.084, 1.333, -11.88], [-6.955, 3.217, -11.475], [-9.084, 4.88, -11.211], [-11.167, 3.203, -11.244], [-13.325, 4.824, -11.027], [-4.61, 4.594, -10.969], [-2.282, 1.585, -9.171], [-6.782, 1.608, -9.1], [-11.24, 1.58, -8.966], [-8.992, 6.208, -8.916], [-13.537, -0.027, -8.797], [-4.526, -0.068, -8.858], [-8.98, 4.726, -6.706], [-11.222, 3.284, -6.747], [-4.517, 4.704, -6.701], [-6.761, 3.219, -6.798], [-0.007, 4.694, -6.688], [-2.266, 3.255, -6.802], [-9.002, 6.213, -4.5], [-11.252, 1.58, -4.5], [-4.501, 6.213, -4.5], [-6.751, 1.58, -4.5], [0.0, 6.213, -4.5], [-2.25, 1.58, -4.5], [-9.002, 4.744, -2.25], [-11.252, 3.273, -2.25], [-4.501, 4.744, -2.25], [-6.751, 3.273, -2.25], [0.0, 4.744, -2.25], [-2.25, 3.273, -2.25], [-9.002, 6.213, 0.0], [-11.252, 1.58, 0.0], [-4.501, 6.213, 0.0], [-6.751, 1.58, 0.0], [0.0, 6.213, 0.0], [-2.25, 1.58, 0.0], [-9.002, 4.744, 2.25], [-11.252, 3.273, 2.25], [-4.501, 4.744, 2.25], [-6.751, 3.273, 2.25], [0.0, 4.744, 2.25], [-2.25, 3.273, 2.25], [-9.002, 6.213, 4.5], [-11.252, 1.58, 4.5], [-4.501, 6.213, 4.5], [-6.751, 1.58, 4.5], [0.0, 6.213, 4.5], [-2.25, 1.58, 4.5], [-9.016, 4.714, 6.691], [-11.268, 3.235, 6.794], [-4.465, 4.701, 6.696], [-6.745, 3.298, 6.746], [0.006, 4.746, 6.742], [-2.215, 3.234, 6.801], [-13.475, -0.011, 8.917], [-6.7, 1.51, 8.917], [-9.025, 6.275, 8.855], [-4.45, 6.164, 8.915], [-2.264, 1.606, 9.11], [-11.232, 1.656, 9.121], [-8.858, 4.576, 10.911], [-0.014, 4.749, 11.1], [-6.575, 3.041, 11.248], [-4.489, 4.743, 11.167], [-2.26, 3.205, 11.459], [-11.228, 3.354, 11.51], [-8.175, 5.5, 13.286], [-5.219, 5.841, 13.377], [-7.086, 1.711, 13.592], [-0.627, 5.112, 13.717], [-11.238, 1.758, 13.805], [-4.294, 2.218, 13.741], [-1.538, 2.527, 14.032], [-11.16, 5.179, 14.255], [-9.039, 3.395, 14.77], [-2.682, 0.131, 14.908], [-9.141, 0.586, 15.43], [-6.154, 3.769, 15.23], [-13.05, 0.568, 15.567], [-12.946, 3.451, 15.712], [-6.153, 0.229, 15.885], [-10.669, 2.213, 17.085], [-4.112, 2.037, 16.615], [-10.873, 5.147, 17.04], [-4.054, 4.867, 16.671], [-1.353, 1.997, 17.207], [-7.791, 2.176, 17.312], [-1.232, 5.199, 17.23], [-8.044, 5.038, 17.353], [-12.746, 3.57, 18.616], [-5.941, 3.686, 18.764], [-12.557, 0.478, 18.501], [-6.021, 0.324, 18.644], [-9.68, 3.791, 19.299], [-3.055, 3.532, 18.91], [-9.787, 0.42, 19.341], [-3.134, 0.3, 18.799], [-7.672, 2.011, 20.339], [-0.956, 1.851, 20.162], [-7.705, 5.446, 20.748], [-1.008, 5.28, 20.185], [-11.487, 2.119, 20.742], [-4.696, 1.856, 20.592], [-11.807, 5.065, 20.966], [-4.828, 5.315, 20.849]]}}], "notes_on_the_results": {"notes": ["at electron barriers under 0.14 eV the Fermi level is inside r²SCAN's own conduction band, whose electrons may hold the barrier up", "the search could add or remove atoms at the chemical potentials given, as if from a reservoir, and the interface energy includes what that gained; had the two crystals been their only source, with pure elements left over or the alloy's proportions shifted, the same cells would give 0.56 J/m², or less if those elements reacted in turn"]}, "run_times": ["structure search with the learned potential PET-MAD, 4 runs (90 to 141 atoms): 537 to 811 s each on 16 vCPUs (AMD EPYC, Intel Xeon).", "r²SCAN relaxation in our DFT code, 4 runs (90 to 141 atoms): 151 to 620 s each on 16 vCPUs (AMD EPYC).", "r²SCAN single point in our DFT code (90 atoms): 510 s on 16 vCPUs (AMD EPYC).", "r²SCAN single point in our DFT code, 2 runs (118 to 119 atoms): 253 to 339 s each on 16 vCPUs (Intel Xeon).", "r²SCAN single point in our DFT code (141 atoms): 307 s on 60 vCPUs (Intel Xeon)."]}